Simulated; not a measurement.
{"formula": "LaAu2", "space_group": "P6/mmm", "property": "optical response and colour of a metal", "method": {"name": "r²SCAN", "program": "dft", "known_error": "In our tests on 21 metals, its reflectance near 633 nm missed the measured one by 4 percentage points in the median, but by 19 to 28 in copper, TiN and AuAl₂, and in an earlier test by 38 in VN."}, "notes": ["The spectrum is that of independent particles, without local fields or spin–orbit coupling. The free electrons' damping isn't calculated, but taken as 0.1 eV. The transitions between bands are smeared by 0.1 eV, and their lifetimes, which would smooth peaks and dips, are left out.", "A reflectance is a flat surface's at normal incidence, and the colour is that of its mirror reflection in daylight. They and ε are means over polarisations. The film is free-standing and has that mean ε, and the sunlight is AM1.5G. The sphere is far smaller than the wavelength, and a value for a range is a mean over photon energy. The dip is the lowest clear local minimum from 390 to 750 nm, and its place is only rough.", "r²SCAN puts the filled d bands of Au too high, so any transitions from them begin too low, in a true metal by some tenths of an eV. r²SCAN misplaces the f levels of La, so the transitions from or to them are unreliable.", "The lowest plasmon is taken as the first energy at which ε₁ rises through zero with an ε₂ under 2, or under 5 if that zero is sharp. The strongest peak of energy loss can lie far higher."], "structure": {"cell": {"a": 4.757, "c": 3.721}, "sites": [["La", "1a", 0, 0, 0], ["Au", "2d", "1/3", "2/3", 0.5]], "relaxed_in": "r²SCAN", "starting_structure": "a calculated one from the Alexandria database"}, "values": {"unscreened_plasma_energy_of_free_electrons_eV": 4.98, "least_unscreened_plasma_energy_over_polarisations_eV": 4.25, "polarisation_of_plasmon_and_onset": "across c", "lowest_plasmon_eV": 2.98, "interband_onset_eV": null, "width_of_clear_window_above_plasmon_eV": 0.0, "reflectance_percent": {"450 nm": 48, "550 nm": 47, "633 nm": 64, "650 nm": 68}, "permittivity_at_633_nm": {"ε1": -7.5, "ε2": 7.0}, "dip_in_reflectance": {"wavelength_nm": 400, "reflectance_percent": 21}, "interband_ε2": {"0.5 eV": 50, "0.75 eV": 44, "1 eV": 31, "1.25 eV": 27, "1.5 eV": 23, "2 eV": 6.5, "3 eV": 4.0, "5 eV": 6.7}, "plasmonic_quality_−ε1/ε2_at_633_nm": 1.1, "colour_CIELAB": {"L*": 77, "a*": 6, "b*": 6, "C*": 8}, "sunlight_absorbed_by_an_opaque_piece_percent": 38, "daylight_through_a_10_nm_film_percent": 45, "width_of_hyperbolic_range_eV": 0.0, "absorption_of_a_small_sphere_in_water_um2_per_um3": {"400 to 700 nm": 33, "700 to 1350 nm": 4.8}, "mean_interband_ε2_from_800_to_2500_nm": 34}, "ground_state": {"method": "r²SCAN", "program": "dft", "energy_above_hull_meV_per_atom": 0, "magnetic_order": "none"}, "notes_on_the_results": {"notes": ["The free electrons' plasma energy is 4.98 eV (5.3 across c and 4.3 along c). The plasmon is given for light polarised across c, where the crystal conducts best. With the transitions between bands, the lowest plasmon lies at 2.98 eV, where that polarisation's ε₁ rises through zero and ε₂, with the free electrons' part, is 3.3. With such a loss a zero counts only if its width is under a fifth of its energy, and this one's width is 0.44 eV. By axis, the lowest plasmons are: 2.98 eV across c and 6.70 eV (a zero at 2.08 eV is too damped) along c.", "Up to 8 eV, the mean ε₂ of the transitions between bands has local peaks of 9.2 at 2.4 eV, 9.8 at 3.9 eV and 9.0 at 5.8 eV. For light polarised across c, the ε₂ of the transitions between bands is already over 1 at 0.3 eV, the lowest energy that is looked at, so no onset is given. It is over 1 at the plasmon, so no clear window, in which it would stay under 1, opens there.", "At 633 nm, by axis, ε is −9.9 + 7.0i across c and −2.7 + 7.0i along c. Depending on the polarisation, it reflects 72% across c and 47% along c, a contrast of 26 points by the unrounded values.", "Between 0.5 and 5 eV, a small sphere of it in water absorbs with its most prominent peak at 2.82 eV, where its cross-section for each volume is 61 μm² per μm³ and ε is −2.4 + 3.9i for the polarisation that absorbs most. The sphere's plasmon needs ε₁ near −3.5 and a small ε₂.", "From 6.71 eV to 7.19 eV, ε₁ is negative for one polarisation and positive for another, and that is the widest of several such stretches. But to count as hyperbolic it has to be larger in size than ε₂ in both, and no such range is 0.05 eV wide. Within that stretch it comes nearest at 6.92 eV, where ε is −1.8 + 4.1i across c and 0.78 + 3.8i along c.", "The remaining notes are on the crystal's structure and ground state.", "The crystal's relaxation began in space group C2/m with 6 atoms in the primitive cell, and ended within 0.03 Å of the higher symmetry of space group P6/mmm."]}, "run_times": {"this_property": ["r²SCAN single point with independent-particle optics (3 atoms, 972 k-points, 60 bands, k·p interpolation between the k-points): 19 s on 4 vCPUs (AMD EPYC)."]}}